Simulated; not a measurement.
{"formula": "Ba3Sr3Ag2Au", "space_group": "P-62m", "property": "Bader charges", "method": {"name": "r²SCAN, with Bader's analysis of the density", "program": "our DFT code", "known_error": "In our tests on over 100 crystals, our DFT code's and VASP's mean charges of an element differed by 0.01 e in the median, and by about 0.3 e at most, in perchlorates, where our DFT code's match a calculation with all the electrons."}, "notes": ["A Bader charge is not an oxidation state: in a salt it's usually smaller, and in an alloy it also counts how the atoms share the space.", "Our own script averages the atoms' charges, and gives any maximum of the density on a bond between two like atoms of a non-metal or metalloid to those atoms.", "Electrons between the atoms, as in an electride, count as an atom's unless the density has a maximum there.", "The values leave out spin–orbit coupling."], "caution": "The crystal's structure or ground state is in some doubt; see the notes after the results.", "structure": {"cell": {"a": 9.013, "c": 5.017}, "sites": [["Ba", "3f", 0.4004, 0, 0], ["Sr", "3g", 0.7485, 0, 0.5], ["Ag", "2d", "1/3", "2/3", 0.5], ["Au", "1a", 0, 0, 0]], "relaxed_in": "r²SCAN", "starting_structure": "a calculated one from the Alexandria database"}, "values": {"mean_charges_e": {"Ba": 0.93, "Sr": 1.05, "Ag": -1.72, "Au": -2.5}, "mean_basin_volumes_Å3": {"Ba": 37.0, "Sr": 27.5, "Ag": 51.2, "Au": 57.1}}, "ground_state": {"method": "r²SCAN", "program": "our DFT code", "energy_above_hull_meV_per_atom": 60, "magnetic_order": "ferromagnetic", "kind_of_order_is_decided_in_this_method": false}, "notes_on_the_results": {"notes": ["The remaining notes are on the crystal's structure and ground state.", "The magnetic order is undecided, since the lowest states are too close to rank with confidence. DFT often gives a metal weak moments that the real one lacks, so this one's may not be real."]}, "run_times": {"this_property": ["Our DFT code, r²SCAN single point with Bader charges (9 atoms, 360 k-points, spin-polarised): 68 s on 16 vCPUs (AMD EPYC)."]}}